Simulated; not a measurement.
{"formula": "IrP3", "space_group": "Im-3", "property": "point defect", "of": {"defect": "Ir vacancy"}, "method": {"name": "r²SCAN supercell at one k-point, searched from several starting structures in PBEsol, corrected for its size, and set against HSE06's band edges", "program": "VASP 6.6.1, with our DFT code for the band edges and the permittivity, and pydefect 0.10.1 for the correction", "known_error": "This sort of defect wasn't checked systematically, but donors' levels deeper than 0.1 eV were 0.4 eV from measured ones on average, and anion vacancies' 0.6 eV; formation energies were 0.5 eV off for Schottky and Frenkel pairs, nearly all in halides, and a like calculation of neutral oxygen vacancies was 0.8 eV off."}, "notes": ["This method can miss carriers that trap themselves on low-spin Co in its oxides, so it may miss one on Ir here, and a shallow level may in truth be deep.", "Two or more of the vacancy's holes can bond the anions around it in many ways, and the search began from few of those. In our tests on cations' vacancies a wider one lowered some states by over 1 eV, and changed the stable charges of 25 of 38, mostly by adding a positive one low in the gap. So at the charges that hold that many holes the energy may be too high, and a stable charge or a level may be missing or wrong."], "caution": "Some of these results are doubtful; see the notes after them.", "values": {"host_band_gap_eV": 0.72, "stable_charges": [0, -1, -2, -3], "further_charges_may_be_stable": true, "transition_levels": [{"charges": "0/-1", "above_valence_band_eV": 0.01, "below_conduction_band_eV": 0.71, "kind": "shallow acceptor"}, {"charges": "-1/-2", "above_valence_band_eV": 0.04, "below_conduction_band_eV": 0.69, "kind": "shallow acceptor"}, {"charges": "-2/-3", "above_valence_band_eV": 0.08, "below_conduction_band_eV": 0.64, "kind": "shallow acceptor"}], "formation_energy_with_fermi_level_at_valence_band_top_eV": {"0": 3.08, "-1": 3.09, "-2": 3.12, "-3": 3.2}, "formation_energy_with_fermi_level_in_mid_gap_eV": 2.12, "growth_for_these_energies": {"favours_the_defect": "most", "chemical_potentials_from_elements_at_0_K_eV": {"Ir": -2.98}, "in_equilibrium_with": ["elemental P"]}, "opposite_growth": {"chemical_potentials_from_elements_at_0_K_eV": {"Ir": -1.49}, "in_equilibrium_with": ["solid IrP₂ from the Materials Project"], "adds_to_formation_energy_eV": 1.5}}, "structure": {"cell": {"a": 8.043}, "sites": [["Ir", "8c", 0.25, 0.25, 0.25], ["P", "24g", 0, 0.1392, 0.3542]], "relaxed_in": "r²SCAN", "starting_structure": "a calculated one from the Materials Project"}, "ground_state": {"method": "r²SCAN", "program": "our DFT code", "energy_above_hull_meV_per_atom": 0, "magnetic_order": "none"}, "notes_on_the_results": {"notes": ["Charges from +3 to −3 were calculated, in a supercell of 64 atoms whose images lie 11.4 Å apart. There, at one mean-value k-point, away from Γ, VASP relaxed 21 defect structures with PBEsol, and then, with r²SCAN, the best at each charge that the defect held. A relaxation stops, often at its first step in the second functional, once it is predicted to gain under 4 meV more in the first or 8 meV in the second, and that gain is counted. One that runs out of steps may have up to 50 meV left. The size correction (after Kumagai and Oba) uses a static permittivity of 15.9.", "Aligned by the mean electrostatic potential, HSE06's valence-band top lies 0.25 eV below r²SCAN's, and its conduction-band bottom 0.16 eV above r²SCAN's, whose gap is 0.31 eV with the supercell's settings. These values leave out spin–orbit coupling, which widens the ground state's gap by 0.06 eV. Unless it is said below, a deep level stays put while those edges move, so its depth changes by that edge's shift.", "The level (0/−1) is shallow: no deeper state of its hole was found by a search that began in PBEsol, and a hydrogen-like model with a calculated band mass of 0.16 free-electron masses binds it by under 0.01 eV. The level (−1/−2) is shallow: no deeper state of its hole was found by a search that began in PBEsol, and a hydrogen-like model with a calculated band mass of 0.16 free-electron masses binds it by roughly 0.035 eV. The level (−2/−3) is shallow: no deeper state of its hole was found by a search that began in PBEsol, and a hydrogen-like model with a calculated band mass of 0.16 free-electron masses binds it by roughly 0.079 eV.", "At a charge of −3, its 6 nearest P (at first 2.35 Å away) move about 0.05 Å inwards.", "These numbers aren't settled, and are only for information. With the Fermi level at the valence-band top, the formation energy came out at 8.08 eV at a charge of +3 and 5.27 eV at +1.", "With the Fermi level at the valence-band top, the formation energy is 6.26 eV at a charge of +2. By these runs that charge is never stable, and in a larger cell the defect may not keep it.", "The size correction reaches 1.5 eV, so the energy at a charge of −3 is less sure.", "The remaining notes are on the crystal's structure and ground state.", "In r²SCAN, a gap as narrow as this crystal's is often half the real one, or less."]}, "run_times": {"this_property": ["Our DFT code, r²SCAN single point (16 atoms, 32 k-points): 8 s on 4 vCPUs (AMD EPYC).", "Our DFT code, HSE06 single point with band energies (16 atoms, 4×4×4 k-mesh, bands at 2 k-points): 63 s on 16 vCPUs (AMD EPYC).", "Our DFT code, r²SCAN single point with band energies (16 atoms, 5×5×5 k-mesh, bands at 4 k-points): 10 s on 4 vCPUs (AMD EPYC).", "Our DFT code, r²SCAN DFPT Γ-point phonons, permittivity and Born charges with their ground state (16 atoms, 6×6×6 k-mesh, further k-points of its own for the field's response): 79 s on 16 vCPUs (AMD EPYC).", "pydefect, finite-size charge corrections, 24 runs: 2 to 3 s each on 4 vCPUs (AMD EPYC), summing to 59 s.", "Its runs, timed or not, include those on the perfect crystal, and any on an element, but not those behind its hull of competing phases."]}}